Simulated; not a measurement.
{"formula": "Ta4GaC2As", "space_group": "P-6m2", "property": "optical response and colour of a metal", "method": {"name": "r²SCAN", "program": "dft", "known_error": "In our tests on 21 metals, its reflectance near 633 nm missed the measured one by 4 percentage points in the median, but by 19 to 28 in copper, TiN and AuAl₂, and in an earlier test by 38 in VN."}, "notes": ["The spectrum is that of independent particles, without local fields or spin–orbit coupling. The free electrons' damping isn't calculated, but taken as 0.1 eV. The transitions between bands are smeared by 0.1 eV, and their lifetimes, which would smooth peaks and dips, are left out.", "A reflectance is a flat surface's at normal incidence, and the colour is that of its mirror reflection in daylight. They and ε are means over polarisations. The film is free-standing and has that mean ε, and the sunlight is AM1.5G. The sphere is far smaller than the wavelength, and a value for a range is a mean over photon energy. The dip is the lowest clear local minimum from 390 to 750 nm, and its place is only rough.", "The lowest plasmon is taken as the first energy at which ε₁ rises through zero with an ε₂ under 2, or under 5 if that zero is sharp. The strongest peak of energy loss can lie far higher. Over 8 eV ε₁ often grazes zero, so the plasmon can be many eV wide, and another zero could have counted. Its energy hasn't been tested against measurement."], "values": {"unscreened_plasma_energy_of_free_electrons_eV": 4.63, "least_unscreened_plasma_energy_over_polarisations_eV": 2.5, "polarisation_of_plasmon_and_onset": "across c", "lowest_plasmon_eV": 21.86, "interband_onset_eV": null, "reflectance_percent": {"450 nm": 48, "550 nm": 47, "633 nm": 50, "650 nm": 51}, "permittivity_at_633_nm": {"ε1": 4.1, "ε2": 20}, "dip_in_reflectance": {"wavelength_nm": 520, "reflectance_percent": 46}, "interband_ε2": {"0.5 eV": 56, "0.75 eV": 51, "1 eV": 33, "1.25 eV": 28, "1.5 eV": 20, "2 eV": 20, "3 eV": 18, "5 eV": 11}, "colour_CIELAB": {"L*": 75, "a*": 3, "b*": 0, "C*": 3}, "sunlight_absorbed_by_an_opaque_piece_percent": 44, "daylight_through_a_10_nm_film_percent": 25, "width_of_hyperbolic_range_eV": 0.1, "absorption_of_a_small_sphere_in_water_um2_per_um3": {"400 to 700 nm": 12, "700 to 1350 nm": 5.7}, "mean_interband_ε2_from_800_to_2500_nm": 37}, "structure": {"cell": {"a": 3.241, "c": 12.495}, "sites": [["Ta", "2g", 0, 0, 0.3508], ["Ta", "2h", "1/3", "2/3", 0.1656], ["Ga", "1a", 0, 0, 0], ["C", "2i", "2/3", "1/3", 0.2568], ["As", "1d", "1/3", "2/3", 0.5]], "relaxed_in": "r²SCAN", "starting_structure": "a calculated one from the Open Quantum Materials Database"}, "ground_state": {"method": "r²SCAN", "program": "dft", "energy_above_hull_meV_per_atom": 38, "magnetic_order": "none"}, "notes_on_the_results": {"notes": ["The free electrons' plasma energy is 4.63 eV (5.4 across c and 2.5 along c). The plasmon is given for light polarised across c, where the crystal conducts best. That polarisation's ε₁ first rises through zero at 1.05 eV, but with an ε₂ of 30 that is too damped to count as a plasmon. The lowest zero that is sharp, or has little loss, is the plasmon at 21.86 eV.", "Up to 8 eV, the mean ε₂ of the transitions between bands has a local peak of 53 at 0.6 eV. For light polarised across c, the ε₂ of the transitions between bands is already over 1 at 0.3 eV, the lowest energy that is looked at, so no onset is given. A clear window, in which it stays under 1 just above the plasmon, is looked for only where the plasmon lies under 5 eV.", "At 633 nm, by axis, ε is 1.8 + 15i across c and 8.6 + 31i along c. Depending on the polarisation, it reflects 47% across c and 57% along c, a contrast of 11 points by the unrounded values.", "The absorption of a small sphere of it in water has no strong, clear peak between 0.5 and 5 eV, but rises to 46 μm² per μm³ by 5 eV. The sphere's plasmon needs ε₁ near −3.5 and a small ε₂.", "From 0.3 eV, the lowest energy that is looked at, to 0.40 eV the crystal is hyperbolic: ε₁ is negative for one polarisation and positive for another, and in both larger in size than ε₂. The loss matters least at 0.32 eV, where ε is −206 + 93i across c and 81 + 63i along c. Its upper end is set by the positive ε₁, and just beyond it ε is 92 + 92i along c."]}, "run_times": {"this_property": ["r²SCAN single point with independent-particle optics (8 atoms, 676 k-points, 102 bands, k·p interpolation between the k-points): 80 s on 4 vCPUs (AMD EPYC)."]}}